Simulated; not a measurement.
{"formula": "Fe4BiSb12", "space_group": "Im-3", "property": "Mössbauer parameters", "of": {"nucleus": "121Sb"}, "method": {"name": "r²SCAN", "program": "dft", "known_error": "In our tests its isomer shifts missed 16 measured ones by 0.5 mm/s on average, and its quadrupole couplings missed 83 measured ones of various elements, three of them Sb's, by 10% in the median."}, "notes": ["The parameters are for atoms at rest. Velocities are for the γ ray of 37.13 keV. The coupling is eQVzz, for the ground level's tabulated quadrupole moment Q of −543 mb (Stone, IAEA, INDC(NDS)-0833, 2021).", "The hyperfine field rests on the calculated magnetic order, leaves out its orbital and dipolar parts, and isn't given as a value. At Sb in Pd₂MnSb it was 15% too large (Phys. Rev. C 13, OSTI 7362589).", "The isomer shift is against InSb, from the density at the nucleus by a straight line that is fitted to the measured shifts of 16 sites. In our tests that line put InSb itself at +0.47 mm/s, and not at zero. How well it ranks similar crystals hasn't been tested.", "Spin–orbit coupling is left out, which can move the gradients at and beside Bi and Sb. In our tests it moved some heavy elements' by next to nothing, and Bi's in Bi₂Se₃ by over half.", "The gradients are those of the magnetic state, whose order, uneven filling of the orbitals or slight distortion can give a site a gradient or an asymmetry that the structure's symmetry forbids.", "The remaining notes are on the crystal's structure and ground state.", "r²SCAN puts the magnetic metals Cr, Fe and Co too low in energy beside many of their compounds, so one that has been made can seem unstable, most of all where that element is among its competing phases.", "r²SCAN can give a metal moments that are too large, or that the real one lacks, and can choose the wrong order."], "values": {"sites": {"Sb": {"isomer_shift_mm_per_s": -1.08, "quadrupole_coupling_mm_per_s": 8.8, "Vzz_1e21_V_per_m2": -20.1, "asymmetry": 0.73, "Vzz_axis": "along ⟨100⟩", "contact_hyperfine_field_T": null}}}, "structure": {"cell": {"a": 9.286}, "sites": [["Fe", "8c", 0.25, 0.25, 0.25], ["Bi", "2a", 0, 0, 0], ["Sb", "24g", 0, 0.157, 0.3362]], "relaxed_in": "r²SCAN", "starting_structure": "a calculated one from the Alexandria database"}, "ground_state": {"method": "r²SCAN", "program": "dft", "energy_above_hull_meV_per_atom": 100, "magnetic_order": "antiferromagnetic"}, "notes_on_the_results": {"notes": ["At Sb the calculation gives a contact hyperfine field of zero.", "By Löwdin's projections, Sb's valence shell holds 1.74 s and 3.34 p electrons, of which the p orbital along the axis of Vzz holds 1.24 electrons, and the two across it 1.05 each on average. These counts move charge from anions to cations, so they compare only between sites with like neighbours, and to about 0.03 electron. In our tests an imbalance of under 0.2 electron followed the gradient poorly. In a few test crystals an s electron was worth about −19 mm/s of shift, and a p electron +1."]}, "run_times": {"this_property": ["r²SCAN single point with electric field gradients, 2 runs (34 atoms, spin-polarised): 31 s (128 k-points) and 51 s (5×5×5 k-mesh) on 16 vCPUs.", "r²SCAN single point (34 atoms, 108 k-points, spin-polarised): 1.9 min on 16 vCPUs (Intel Xeon).", "Together these used 51 vCPU-minutes."]}}